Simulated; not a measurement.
{"formula": "LaZnPO", "space_group": "P4/nmm", "property": "point defect", "of": {"defect": "La vacancy"}, "method": {"name": "HSE06 supercell at one k-point, with the atoms held where r²SCAN left them after a search in PBEsol, and corrected for its size", "program": "VASP 6.6.1, with our DFT code for the band gap and the permittivities, and pydefect 0.10.1 for the correction"}, "notes": ["Charges from +1 to −3 were calculated, in a supercell of 64 atoms whose images lie 11.4 Å apart. There, at one mean-value k-point, away from Γ, VASP relaxed 19 defect structures with PBEsol, and then, with r²SCAN, the best at each charge that the defect held. A relaxation stops, often at its first step in the second functional, once it is predicted to gain under 4 meV more in the first or 8 meV in the second, and that gain is counted. One that runs out of steps may have up to 50 meV left. The size correction (after Kumagai and Oba) uses a static permittivity of 19 to 26 by axis.", "At a charge of −1 or above, the vacancy's holes can bond the anions around it in many ways. So further starting structures brought those anions together, or moved one towards the empty site. The most promising new structures, if any, were also relaxed in r²SCAN, and count where it finds them clearly lower. A still lower one isn't ruled out. Much of the conduction-band bottom lies on La, whose 4f levels r²SCAN misplaces, so the defect's levels are less sure than usual.", "A shallow level's depth isn't the hybrid's own, since the model takes its mass and permittivity from the study in r²SCAN."], "values": {"host_band_gap_eV": 1.43, "stable_charges": [0, -1, -2, -3], "transition_levels": [{"charges": "0/-1", "above_valence_band_eV": 0.02, "below_conduction_band_eV": 1.42, "kind": "shallow acceptor"}, {"charges": "-1/-2", "above_valence_band_eV": null, "below_conduction_band_eV": null}, {"charges": "-2/-3", "above_valence_band_eV": null, "below_conduction_band_eV": null}]}, "structure": {"origin_choice": 2, "cell": {"a": 4.028, "c": 8.94}, "sites": [["La", "2c", 0.25, 0.25, 0.3608], ["Zn", "2a", 0.75, 0.25, 0], ["P", "2c", 0.25, 0.25, 0.8388], ["O", "2b", 0.75, 0.25, 0.5]], "relaxed_in": "r²SCAN", "starting_structure": "a calculated one from the Materials Project"}, "ground_state": {"method": "r²SCAN", "program": "our DFT code", "energy_above_hull_meV_per_atom": 0, "magnetic_order": "none"}, "notes_on_the_results": {"notes": ["VASP then ran HSE06 on two of the defect's structures and on the perfect cell, with the atoms held. Those are the states that were stable in r²SCAN or might become so, and the hybrid hasn't tested any other charge. The valence-band top is the perfect cell's highest level, moved by r²SCAN's step from its k-point to the true top, and the gap of 1.4 eV is HSE06's by our DFT code.", "A hybrid can put a charge's structures and spins in another order than r²SCAN does, and tends to favour bonds between anions. So any other one that r²SCAN had relaxed was to be repeated too, if by r²SCAN's differences of energy it would come within 0.2 eV of being stable in HSE06, within 0.5 eV at a charge that HSE06 hadn't yet run, or within 0.8 eV where it has more such bonds than r²SCAN's choice. None came so near.", "As the Fermi level rises through the gap, the defect's charge goes from 0 to −1, then −2, then −3. (0/−1) is shallow: no deeper state of its hole was found, and a hydrogen-like model with a calculated band mass of 0.72 free-electron masses binds it by roughly 0.017 eV. No positive state was found to be stable in the gap.", "At a charge of −3, its 4 nearest O (at first 2.37 Å away) move about 0.25 Å outwards.", "In HSE06 some of the charge is in a band at a charge of −2, so that state is left out.", "A state at a charge of −2 isn't counted, since some of the charge is in a band.", "Separate calculations, on this crystal or similar ones, suggest that, at a charge of +1, 0, −1, −2 or −3, the vacancy may have a lower structure than this search found, in which an atom of another element has left its own site for the empty one. So the values that this is estimated to change most aren't given, and others may be off by some tenths of an eV. The other values and notes are for the structures that were found, which may persist behind a barrier that wasn't calculated.", "The remaining notes are on the crystal's structure and ground state.", "At its size, the gap in r²SCAN is typically 20 to 40% too narrow, by our tests, and can be under half the real one."], "on_the_method": {"known_error": "This sort of defect wasn't checked systematically, but donors' levels deeper than 0.1 eV were 0.3 eV from measured ones on average, and anion vacancies' 0.5 eV."}}, "run_times": {"this_property": ["Our DFT code, r²SCAN single point (8 atoms, 64 k-points): 7 s on 4 vCPUs (AMD EPYC).", "Our DFT code, HSE06 single point with band energies (8 atoms, 147 k-points, bands at 2 k-points): 52 s on 16 vCPUs (AMD EPYC).", "Our DFT code, r²SCAN single point with band energies (8 atoms, 128 k-points, bands at 4 k-points): 7 s on 4 vCPUs (AMD EPYC).", "Our DFT code, r²SCAN DFPT Γ-point phonons, permittivity and Born charges with their ground state (8 atoms, 144 k-points, 486-point k-mesh for the density and further k-points of its own for the field's response): 33 s on 16 vCPUs (AMD EPYC).", "pydefect, finite-size charge corrections, 22 runs: 2 to 3 s each on 4 vCPUs (AMD EPYC), summing to 51 s.", "Its runs, timed or not, include those on the perfect crystal, and the semilocal search for the defect's structures."]}}